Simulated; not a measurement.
{"material": "ZrO2 with Ce on 12.5% of the cation sites, as a (111) film at 0% biaxial strain", "wanted": "its permittivity, stiffness and piezoelectric constants", "series": ["ZrO2 with n Ce on cation sites, in a cell of 32 formula units, as a (111) film at 0% strain: the number n changes", "Fluorite oxides with 4 Ce on cation sites, in a cell of 32 formula units, as a (111) film at 0% strain: the host changes", "ZrO2 with 4 X on cation sites, in a cell of 32 formula units, as a (111) film at 0% strain: the element X changes", "ZrO2 with 4 Ce on cation sites, in a cell of 32 formula units, as a (111) film: the strain changes"], "method": "Plane-wave PAW DFT in our DFT code, at 0 K, in a neutral periodic cell of 32 formula units, Zr28Ce4O64, with a smooth cutoff centred at 570 eV (510 in HSE06). Structures were searched with the learned potential PET-MAD, and relaxed on the forces of r²SCAN+rVV10. The cations are in one fixed quasi-random arrangement. The search for the tetragonal phase leans against forms in which Hf and Zr lose their eighth bond, so such a form can lie lower. The film is a bulk cell with no surfaces, whose plane is held at this strain from the same composition's stress-free polar phase (positive is tensile). It can stretch and shear out of that plane. The other phases are clamped to that plane, each in the lowest of the orientations that fit it best. One that wasn't found may last in an orientation that fits less well. Values in r²SCAN, PBEsol and LDA are each relaxed again in that functional, on its own lattice. Gaps are between the last filled and the first empty level on four k-points that include Γ, after a search for lower electronic states, and HSE06's are on the r²SCAN+rVV10 structures. Optical permittivities and Born charges are by perturbation theory, on k-points that our DFT code refines. The ions' harmonic response, the stiffness and the Berry phases are by finite differences on the k-point (¼, ¼, ¼).", "definitions": "Permittivities are relative and at fixed strain, stiffnesses are at fixed field, and piezoelectric constants are the proper ones. All are those of one domain, with no part from moving walls, hopping defects or a change of phase. Axes 1, 2 and 3 are x, y and z, which lie along or near each cell's a, b and c. In the polar phase a is the long axis, and c points along the polarisation as counted from the fluorite structure. The tetragonal phase has a cell like the fluorite's, and its fourfold axis is that of its largest shift, which is usually a. d33f is along the normal of the film, with the plane across it clamped. A mean is a third of the trace. Stiffnesses are the slopes of the stress in the strained state, and C13 is that of σ3. The effective polar frequency is that at which one vibration with all the Born charges' strength would give the ions' part of the permittivity. The shifts are means along axis 3, for a field or a strain along it, and linearity is tested only there. Coordinations are Hoppe's effective ones.", "known_errors": ["Mean errors of r²SCAN+rVV10 against measurements at room temperature, with marks that were set beforehand: monoclinic and polar fluorites' static permittivity, 17% on 4 values (mark 25%); bulk yttria-stabilised zirconia's static permittivity, 21% on 4 values (mark 20%) and 44% on 1 change with doping, which misses; doped tetragonal and cubic films' static permittivity, 41% on 6 values (mark 25%), which misses; yttria-stabilised zirconia's optical permittivity, 9% on 1 value (mark 10%).", "For HfO2 and its alloys alone, the sizes were off by these amounts: static permittivity −31 to +145% (8 values).", "For ZrO2 and its alloys alone, the sizes were off by these amounts: static permittivity −11 to +27% (6 values); optical permittivity +9% (1 value).", "Laboratories differ by up to about half on these permittivities. Stiffnesses, piezoelectric constants, strained films and uncompensated vacancies weren't checked against measurements.", "Against denser k-meshes, in one or two doped cells, the semilocal permittivities, stiffnesses and e33 moved by 0.2% at most, and the shears' e by under 2%, but the one k-point splits tetragonal HfO2's two equal principal values by up to 6%.", "In 16 polar cells VASP, along our DFT code's patterns of shifts, differed on average by 2.9% in the ions' part of ε33, 3.7% in e33 and 0.6% in C33.", "In 3 doped hafnias, the standard deviation between two or three quasi-random arrangements was 0 to 2% in the monoclinic phase's mean static permittivity, 1 to 5% in the polar one's, 18 to 39% in the tetragonal one's and 7 to 43% in e33.", "In 5 doped zirconias, the standard deviation between two or three quasi-random arrangements was 0 to 1% in the monoclinic phase's mean static permittivity, 1 to 10% in the polar one's, 2 to 7% in the tetragonal one's and 3 to 32% in e33."], "phases": {"polar orthorhombic (Pca2₁)": {"mean_static_permittivity": {"r²SCAN+rVV10": 28.0, "r²SCAN": 28.9, "PBEsol": 29.6, "LDA": 27.9}, "static_permittivity_normal_to_the_film": {"r²SCAN+rVV10": 27.9, "r²SCAN": 28.8, "PBEsol": 29.4, "LDA": 27.6}, "static_permittivity_11_22_33": {"r²SCAN+rVV10": [23.4, 29.1, 31.7], "r²SCAN": [23.9, 30.3, 32.5], "PBEsol": [24.8, 31.2, 32.8], "LDA": [23.3, 29.0, 31.4]}, "mean_optical_permittivity": {"r²SCAN+rVV10": 5.31, "r²SCAN": 5.29, "PBEsol": 5.83, "LDA": 5.81}, "e33_C_per_m2": {"r²SCAN+rVV10": -1.75, "r²SCAN": -1.51, "PBEsol": -1.58, "LDA": -1.79}, "e31_C_per_m2": {"r²SCAN+rVV10": -1.47, "r²SCAN": -1.76, "PBEsol": -1.26, "LDA": -0.79}, "e32_C_per_m2": {"r²SCAN+rVV10": -1.76, "r²SCAN": -1.74, "PBEsol": -1.59, "LDA": -1.47}, "e15_C_per_m2": {"r²SCAN+rVV10": -0.16, "r²SCAN": -0.22, "PBEsol": -0.15, "LDA": -0.05}, "e24_C_per_m2": {"r²SCAN+rVV10": 0.74, "r²SCAN": 0.73, "PBEsol": 0.79, "LDA": 0.81}, "d33f_pm_per_V": {"r²SCAN+rVV10": -2.63, "r²SCAN": -2.92, "PBEsol": -2.28, "LDA": -1.75}, "C11_C22_C33_GPa": {"r²SCAN+rVV10": [348, 377, 369], "r²SCAN": [325, 375, 373], "PBEsol": [339, 367, 362], "LDA": [373, 388, 378]}, "C23_C13_C12_GPa": {"r²SCAN+rVV10": [133, 115, 142], "r²SCAN": [132, 106, 131], "PBEsol": [133, 118, 141], "LDA": [143, 137, 160]}, "C44_C55_C66_GPa": {"r²SCAN+rVV10": [81, 78, 110], "r²SCAN": [79, 72, 105], "PBEsol": [75, 73, 105], "LDA": [79, 80, 113]}, "gap_eV": {"r²SCAN+rVV10": 2.3, "r²SCAN": 2.26, "PBEsol": 2.02, "LDA": 2.08, "HSE06": 3.86}, "lattice_constants_A": {"r²SCAN+rVV10": [5.302, 5.117, 5.146], "r²SCAN": [5.32, 5.127, 5.16], "PBEsol": [5.285, 5.106, 5.134], "LDA": [5.239, 5.073, 5.097]}, "what_explains_them_in_r²SCAN+rVV10": {"angles_deg": [89.9, 90.0, 90.0], "volume_per_cation_site_A3": 34.9, "density_g_per_cm3": 6.153, "by_element": {"Ce": {"coordination": 6.8, "bond_A": 2.273, "bader_charge_e": 2.41, "mean_born_charge_e": 5.56, "shift_against_O_pm_per_MV_per_cm": 1.42, "shift_against_O_pm_per_percent_of_strain": -1.84}, "Zr": {"coordination": 6.7, "bond_A": 2.151, "bader_charge_e": 2.69, "mean_born_charge_e": 5.44, "shift_against_O_pm_per_MV_per_cm": 1.07, "shift_against_O_pm_per_percent_of_strain": -1.19}, "O": {"coordination": 3.4, "bond_A": 2.161, "bader_charge_e": -1.33, "mean_born_charge_e": -2.73}}, "mean_stress_in_the_plane_GPa": 0.3, "anions'_mean_polar_shift_A": 0.263, "effective_polar_frequency_per_cm": 286, "ions'_part_of_the_permittivity_33": {"linear": 26.4, "between fields of ±1 MV/cm": 26.5}, "with_the_ions_clamped": {"e33_C_per_m2": 0.65, "C33_GPa": 411}, "ions'_part_of_e33_C_per_m2": {"linear": -2.4, "between strains of ±0.5%": -2.39}}}, "tetragonal (P4₂/nmc)": {"orientation": "It has its fourfold axis at about 55° to the film's normal.", "mean_static_permittivity": {"r²SCAN+rVV10": 47.2, "r²SCAN": 54.9, "PBEsol": 49.4, "LDA": 39.6}, "static_permittivity_normal_to_the_film": {"r²SCAN+rVV10": 47.0, "r²SCAN": 54.8, "PBEsol": 48.4, "LDA": 38.1}, "static_permittivity's_principal_values": {"r²SCAN+rVV10": [20.6, 59.1, 61.9], "r²SCAN": [20.4, 71.1, 73.2], "PBEsol": [22.4, 61.3, 64.4], "LDA": [23.1, 46.1, 49.6]}, "mean_optical_permittivity": {"r²SCAN+rVV10": 5.35, "r²SCAN": 5.33, "PBEsol": 5.9, "LDA": 5.9}, "gap_eV": {"r²SCAN+rVV10": 2.61, "r²SCAN": 2.55, "PBEsol": 2.32, "LDA": 2.39, "HSE06": 4.12}, "lattice_constants_A": {"r²SCAN+rVV10": [5.247, 5.126, 5.131], "r²SCAN": [5.272, 5.137, 5.142], "PBEsol": [5.222, 5.113, 5.119], "LDA": [5.161, 5.076, 5.084]}, "share_of_Hf_and_Zr_with_eight_bonds_of_those_that_vacancies_allow": {"r²SCAN+rVV10": 1.0, "r²SCAN": 1.0, "PBEsol": 1.0, "LDA": 1.0}, "what_explains_them_in_r²SCAN+rVV10": {"angles_deg": [90.0, 90.8, 90.5], "volume_per_cation_site_A3": 34.5, "density_g_per_cm3": 6.225, "by_element": {"Ce": {"coordination": 7.5, "bond_A": 2.295, "bader_charge_e": 2.41, "mean_born_charge_e": 5.44, "shift_against_O_pm_per_MV_per_cm": 1.43}, "Zr": {"coordination": 6.6, "bond_A": 2.161, "bader_charge_e": 2.7, "mean_born_charge_e": 5.51, "shift_against_O_pm_per_MV_per_cm": 2.29}, "O": {"coordination": 3.3, "bond_A": 2.175, "bader_charge_e": -1.33, "mean_born_charge_e": -2.75}}, "mean_stress_in_the_plane_GPa": 0.8, "anions'_mean_tetragonal_shift_along_a_b_c_A": [0.25, 0.0, 0.04], "effective_polar_frequency_per_cm": 212, "ions'_part_of_the_permittivity_33": {"linear": 54.1, "between fields of ±1 MV/cm": 54.1}}}, "monoclinic (P2₁/c)": {"not_found": "It relaxed to a structure nearer to the tetragonal phase. It ended 0.09 Å rms from the pure tetragonal phase, with 0 atoms over 0.7 Å from its sites, and 6% of the way to the polar phase."}}, "r²SCAN+rVV10_structure_of_the_polar_phase": {"cell_A": [[10.604, 0.009, 0.011], [-0.009, 10.233, 0.011], [-0.009, 0.009, 10.293]], "fractional_positions": {"Ce": "0.9902 0.9994 0.9948; 0.7590 0.4992 0.7449; 0.4905 0.4974 0.4939; 0.5084 0.2471 0.2417", "Zr": "0.9862 0.9915 0.5017; 0.0166 0.7557 0.7483; 0.0156 0.7560 0.2500; 0.9846 0.4912 0.0030; 0.9871 0.4906 0.4965; 0.0163 0.2623 0.7489; 0.0153 0.2585 0.2541; 0.7634 0.9923 0.7482; 0.7691 0.9883 0.2525; 0.7358 0.7612 0.0068; 0.7361 0.7620 0.5005; 0.7662 0.4895 0.2505; 0.7357 0.2601 0.9958; 0.7366 0.2513 0.4976; 0.4820 0.9897 0.0003; 0.4839 0.9868 0.5057; 0.5159 0.7623 0.7580; 0.5150 0.7614 0.2497; 0.4857 0.4966 0.9987; 0.5126 0.2539 0.7494; 0.2645 0.9911 0.7505; 0.2635 0.9878 0.2548; 0.2348 0.7547 0.9992; 0.2321 0.7579 0.5023; 0.2659 0.4902 0.7511; 0.2608 0.4945 0.2480; 0.2359 0.2629 0.0018; 0.2347 0.2563 0.5023", "O": "0.8620 0.8565 0.8723; 0.8854 0.8547 0.6244; 0.8670 0.8546 0.3757; 0.8813 0.8521 0.1291; 0.9356 0.5954 0.8277; 0.8251 0.5936 0.5585; 0.9326 0.5887 0.3168; 0.8170 0.5915 0.0722; 0.8719 0.3517 0.8771; 0.8887 0.3541 0.6196; 0.8667 0.3541 0.3739; 0.8858 0.3582 0.1265; 0.9279 0.0939 0.8066; 0.8167 0.0849 0.5659; 0.9354 0.0893 0.3226; 0.8163 0.0977 0.0787; 0.6146 0.8985 0.8783; 0.6338 0.8921 0.6278; 0.6156 0.8882 0.3792; 0.6340 0.8955 0.1290; 0.6767 0.6660 0.8384; 0.5853 0.6550 0.5967; 0.6746 0.6510 0.3323; 0.5676 0.6610 0.0764; 0.6076 0.3868 0.8756; 0.6349 0.3765 0.6226; 0.6260 0.3870 0.3704; 0.6373 0.3955 0.1186; 0.6840 0.1594 0.8165; 0.5662 0.1517 0.5717; 0.6842 0.1477 0.3266; 0.5728 0.1550 0.0566; 0.3651 0.8579 0.8776; 0.3850 0.8546 0.6286; 0.3636 0.8491 0.3774; 0.3852 0.8588 0.1262; 0.4332 0.5923 0.8234; 0.3173 0.5963 0.5777; 0.4263 0.5942 0.3081; 0.3165 0.5933 0.0685; 0.3634 0.3567 0.8730; 0.3798 0.3497 0.6266; 0.3560 0.3600 0.3728; 0.3798 0.3660 0.1178; 0.4281 0.0904 0.8241; 0.3164 0.0889 0.5761; 0.4289 0.0769 0.3314; 0.3249 0.1010 0.0850; 0.1203 0.8847 0.8686; 0.1346 0.8928 0.6235; 0.1142 0.8910 0.3753; 0.1412 0.8864 0.1278; 0.1830 0.6547 0.8224; 0.0682 0.6561 0.5740; 0.1784 0.6551 0.3275; 0.0678 0.6578 0.0737; 0.1167 0.3928 0.8753; 0.1354 0.3927 0.6250; 0.1140 0.3905 0.3747; 0.1336 0.3972 0.1247; 0.1752 0.1499 0.8341; 0.0690 0.1572 0.5742; 0.1832 0.1552 0.3269; 0.0747 0.1674 0.0820"}}, "run_times": ["one phase's search with PET-MAD, and its r²SCAN+rVV10 relaxations in our DFT code, 3 runs (96 atoms): 232 to 311 s each on 4 vCPUs (AMD EPYC).", "one phase's search with PET-MAD, and its r²SCAN+rVV10 relaxations in our DFT code, 3 runs (96 atoms): 150 to 179 s each on 8 vCPUs (AMD EPYC).", "one phase's r²SCAN+rVV10 relaxations in our DFT code as a clamped film, with starts and steps from PET-MAD, 3 runs (96 atoms): 145 to 633 s each on 8 vCPUs (AMD EPYC, Intel Xeon).", "r²SCAN+rVV10 relaxations and responses to fields and strains, for 2 phases, in our DFT code (96 atoms): 2,900 s on 16 vCPUs (Intel Xeon).", "the phases relaxed again in r²SCAN, in our DFT code, with steps from PET-MAD (96 atoms): 194 s on 8 vCPUs (AMD EPYC).", "r²SCAN relaxations and responses to fields and strains, for 2 phases, in our DFT code (96 atoms): 1,196 s on 16 vCPUs (AMD EPYC).", "the phases relaxed again in PBEsol, in our DFT code, with steps from PET-MAD (96 atoms): 387 s on 8 vCPUs (Intel Xeon).", "PBEsol relaxations and responses to fields and strains, for 2 phases, in our DFT code (96 atoms): 2,681 s on 16 vCPUs (Intel Xeon).", "the phases relaxed again in LDA, in our DFT code, with steps from PET-MAD (96 atoms): 89 s on 8 vCPUs (AMD EPYC).", "LDA relaxations and responses to fields and strains, for 2 phases, in our DFT code (96 atoms): 840 s on 16 vCPUs (AMD EPYC).", "HSE06 single points in our DFT code, with a search for lower electronic states (96 atoms): 26 s on one H100."]}